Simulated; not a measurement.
{"formula": "NiGaCrO4", "space_group": "Imma", "property": "magnetic ordering temperature, exchange couplings and magnons", "method": {"name": "r²SCAN+U (U = 2.4 eV on Ni and 1 eV on Cr) fit to collinear orders' energies, with a classical Monte Carlo", "program": "The DFT code and UppASD 6.0.2", "known_error": "On oxides and fluorides with a U it was mostly too low, and came within a quarter of the measured ordering temperature for 7 of 9 in our first test but only 1 of 11 in a second, where it gave 0.1 to 2 times the measured one, and it was far too high for a ferromagnetic iodide."}, "notes": ["These values belong to the calculated collinear order, which may well not be the real one, and another order would have others.", "The couplings are from the energies of collinear orders, with the relaxed crystal held. 24 runs were made, in cells of up to 28 atoms. The k-meshes have 32 to 64 points.", "The Curie–Weiss temperature is much rougher than an ordering temperature, and can have the wrong sign where couplings compete.", "A coupling's neighbours are the number of such pairs that an atom of its first site has, on average.", "With a U the couplings and magnons may still be too strong. Classical spins order too low, which can hide that in the temperature.", "The remaining notes are on the crystal's structure and ground state.", "In our tests on oxides, the gap in r²SCAN with a U missed measured ones by 0.5 eV on average, and was about as often too wide as too narrow.", "r²SCAN+U can choose the wrong magnetic order, or give one to a crystal that really has none."], "caution": "Some of these results are doubtful; see the notes after them.", "structure": {"cell": {"a": 5.81, "b": 5.868, "c": 8.302}, "sites": [["Ni", "4c", 0.25, 0.25, 0.25], ["Ga", "4e", 0, 0.25, 0.6323], ["Cr", "4a", 0, 0, 0], ["O", "8h", 0, 0.0069, 0.2386], ["O", "8i", 0.2362, 0.25, -0.0003]], "relaxed_in": "r²SCAN+U (U = 2.4 eV on Ni and 1 eV on Cr)", "starting_structure": "a calculated one from the Alexandria database"}, "values": {"neel_temperature_K": null, "mean_field_temperature_K": null, "curie_weiss_temperature_K": -72, "model_keeps_the_order": null, "magnon_bandwidth_meV": null, "mean_spins_with_what_they_induce_μB": {"Ni": 2.0, "Cr": 3.0}, "chief_couplings": [{"pair": "Ni–Ni", "distance_Å": 2.9, "neighbours": 2, "spins": "parallel", "J_meV": 2.5}, {"pair": "Ni–Ni", "distance_Å": 5.81, "neighbours": 2, "spins": "parallel", "J_meV": -0.6}, {"pair": "Ni–Ni", "distance_Å": 5.86, "neighbours": 10, "spins": "80% opposed", "J_meV": -0.8}, {"pair": "Cr–Cr", "distance_Å": 2.93, "neighbours": 2, "spins": "opposed", "J_meV": -10.4}, {"pair": "Cr–Cr", "distance_Å": 5.81, "neighbours": 2, "spins": "parallel", "J_meV": -0.6}, {"pair": "Cr–Cr", "distance_Å": 5.85, "neighbours": 4, "spins": "opposed", "J_meV": -0.3}, {"pair": "Ni–Cr", "distance_Å": 5.04, "neighbours": 4, "spins": "half opposed", "J_meV": -0.37}]}, "ground_state": {"method": "r²SCAN+U", "program": "dft", "energy_above_hull_meV_per_atom": 5, "magnetic_order": "antiferromagnetic"}, "notes_on_the_results": {"notes": ["They are fitted to E = −Σ J e·e over pairs of unit vectors, so a positive J favours parallel spins. There are 16 couplings, out to 6.5 Å, which take in those of longer bonds. Of the couplings, 7 are too small to tell from none, and taken as none. The fit misses the energies by 0.22 meV per spin, where those energies span 16 meV per spin. So large a misfit could hide weak couplings that matter, so the results are rough.", "All of one atom's couplings add up to: Ni +8.61, Cr +20.9 meV. In such a sum each counts as positive where it favours this order. In the model, parallel spins lie 15 meV per spin above this order, with the structure held.", "Cooled in UppASD, the model ends in a spiral or canted state, 0.31 meV per spin below this order. That gain is 4.0% of the cooled state's energy. In that state the Ni–Cr pairs at 5.04 Å that are opposed in this order have a mean cosine of 0.00, and the Cr–Cr pairs at 5.81 Å that are parallel in this order have a mean cosine of −0.90. The gain is under twice what the fit misses its own energies by, so it doesn't show which state is really lower.", "In a classical Monte Carlo (UppASD) the cooled state orders at 18 K, against 86 K in mean field. Since that state isn't the collinear order that was calculated, neither of its temperatures is given as a value.", "With the same couplings, quantum spins that all had one S would have mean-field and Curie–Weiss temperatures (S + 1)/S times as large as these classical ones. But the model's moments differ in size, and if the real spins do too, no such factor holds.", "The remaining notes are on the crystal's structure and ground state.", "The crystal lies 5 meV per atom above another structure of this formula, one from OQMD in space group P4_122."]}, "run_times": {"this_property": ["r²SCAN+U single point, 19 runs (spin-polarised): from 13 s (14 atoms, 4×4×4 k-mesh) to 49 s (28 atoms, 32 k-points) on 4 vCPUs (AMD EPYC), summing to 8.6 min.", "r²SCAN+U single point, 5 runs (28 atoms, spin-polarised): from 9 s (36 k-points) to 18 s (32 k-points) on 16 vCPUs (AMD EPYC), summing to 65 s.", "UppASD, classical Heisenberg Monte Carlo temperature scan with the model's ground state (8 spins and 60 couplings per cell, supercells of some thousands of spins): 31 s on 16 vCPUs (AMD EPYC).", "Together these used 60 vCPU-minutes."]}}